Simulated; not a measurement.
{"what": "The least recoil energy that knocks F off a surface, as in sputtering and in the ion step of plasma atomic layer etching", "surface": "bare Mo(100), then modified (added F: 8 in the cell, or 10.1 per nm²)", "kick": "It's given to the F atom, along the outward normal.", "series": "Other records change the material, its ending, the modifier, its coverage, the kicked atoms or the angle.", "method": "Born–Oppenheimer molecular dynamics in plane-wave PAW DFT, with r²SCAN in VASP, a cutoff of 400 eV and no dipole correction. It has a shifted 2×2 mesh, Gaussian smearing of 0.2 eV, whose free energy it follows, and the PAW files F and Mo.", "search": "The kicked atoms are given one common velocity, and the rest start still, at 0 K. Velocity Verlet moves them on VASP's forces, with no thermostat and a time step that keeps each move under about 0.1 Å. As bonds stretch, the electrons are solved again from spin-polarised starts, and a lower state is taken. A trial near the threshold then goes back to about where that state became the lower. The energy that it still gains is added to the outward motion of the kicked atoms and their ligands. A trial ends once the leading atom has turned back, or has come clear, with whatever it carries, by 2.5 Å more than the covalent radii's sum and at least 4 Å, or by 0.8 Å less once it's over the whole slab and pulled by under 0.2 eV/Å. One that does neither in 1.6 ps or 700 steps, or that nears the slab's next image, counts as not leaving. One that is clear counts as leaving if it has energy to spare. That is its kinetic energy along the normal, less the binding that remains and the numerical drift of the total energy, of which a hot molecule, or one with atoms that weren't kicked, is charged only its rise's share. The binding comes from the slab and the fragment calculated apart, each neutral and as it stands. Kicks are tried until one that takes it off and one that doesn't lie within 6%. That assumes that a stronger kick never does less, which can fail where the atom runs into others or can take them with it. Where that seemed likely, a weaker kick was tried too.", "limits": "This is one site and one direction, and counts only the first flight. What leaves is taken to be neutral, and the electrons stay in their lowest state that was found. Their total spin is free to change, which a real flight may be too quick for, and would then cost more. There are no vibrations, which would spread the threshold, and no spin–orbit coupling, which would lower it for a heavy open-shell atom. It isn't the ion energy at which sputtering begins, since an ion passes on only part of its energy, and that has to be turned outwards.", "check_against_measurements": "Three thresholds in r²SCAN were checked against electron-beam damage. A threshold's largest part is the energy to free an atom, which was checked by 24 elements' cohesive energies, without zero-point or spin–orbit terms. In r²SCAN those are a mean of 0.36 eV (6%) off, and the differences between elements 0.51 eV (25%), of which 94% have the right sign. The three thresholds meet the marks that were set beforehand, but those differences miss theirs, of 20%, so a comparison between elemental solids is rough. Its bonds to other elements weren't checked.", "slab": "Mo₅₆F₈, over 79 Å². The slab was cut from the bulk crystal, with 7 atomic layers. The lowest 2 are held at the bulk's places. The modified layer is the lowest, in r²SCAN+rVV10 in our DFT code, of those that learned potentials proposed after 13,222 trial structures. A plasma leaves a layer that is less ordered, and often thicker. Its lattice is r²SCAN+rVV10's, from our DFT code. Its free atoms were relaxed in r²SCAN in VASP, to a largest force of 0.02 eV/Å.", "threshold_in_r²SCAN": {"eV": 5.7, "between_eV": [5.657, 5.968], "found": "where the spare energy vanishes, by interpolation", "the_F_leaves_just_above_it_as": "F", "ratio_to_the_frozen_removal_energy": 1.04}, "doubts": ["Some of these results are doubtful; see the notes after them."], "the_kicked_atoms": {"about": "In r²SCAN, before the kick. Bonds are judged by distance, up to 1.25 times the covalent radii's sum, but none is counted between a compound's cations, and only one for an H on a non-metal. Bader's charges scatter by about 0.1 e between like atoms.", "kicked_mass_Da": 19.0, "depth_of_the_F_under_the_highest_atom_Å": 0.0, "bonds_to_the_rest_Å": {"F–Mo": [2.12, 2.13]}, "Bader_charges_e": {"the_kicked_F": -0.66, "mean_of_the_atoms_that_hold_it": {"Mo": 0.59}}}, "frozen_removal_energy": {"about": "The energy to take the kicked atoms far away with every atom frozen, theirs and the slab's, as single points on the r²SCAN structure. The slab and the free atoms are each neutral, and each the lowest that a few starting spins led to. The other methods start from r²SCAN's electronic states, and only rVV10 has long-range dispersion. Nothing relaxes, so it's more than a desorption energy.", "eV": {"r²SCAN": 5.46, "r²SCAN+rVV10": 5.56, "PBEsol": 5.74, "RPBE": 5.0}, "the_methods": "agree that it costs energy", "spread_eV": 0.74, "spread_%_of_r²SCAN's": 13.5, "moments_in_r²SCAN_μB": {"free F": 1, "the slab that is left": 0.0}}, "trials_in_r²SCAN": [{"kick_eV": 5.657, "outcome": "F comes clear, but would fall back", "after_fs": 57, "steps_calculated": 32, "highest_rise_Å": 2.66, "kinetic_energy_along_the_normal_eV": 0.97, "binding_that_remains_eV": 0.86, "spare_eV": -0.05, "gained_by_changes_of_spin_state_eV": 0.07, "drift_of_the_total_energy_%_of_the_kick": 2.9}, {"kick_eV": 5.968, "outcome": "F leaves", "after_fs": 64, "steps_calculated": 40, "highest_rise_Å": 3.02, "kinetic_energy_along_the_normal_eV": 1.03, "binding_that_remains_eV": 0.71, "spare_eV": 0.33, "gained_by_changes_of_spin_state_eV": 0.02, "drift_of_the_total_energy_%_of_the_kick": -0.1}, {"kick_eV": 7.941, "outcome": "F leaves", "after_fs": 40, "steps_calculated": 31, "highest_rise_Å": 2.77, "kinetic_energy_along_the_normal_eV": 3.13, "binding_that_remains_eV": 0.85, "spare_eV": 2.27, "gained_by_changes_of_spin_state_eV": 0.03, "drift_of_the_total_energy_%_of_the_kick": 0.2}], "the_slowest_flight_that_left": {"about": "In r²SCAN, after the kick of 5.968 eV. The rise, the kinetic energy and the pull are along the normal, for the centre of mass of the kicked atoms with any ligands that hung on them, less any that have broken away. Their moment is that within the PAW spheres, which hold only part of it.", "columns": ["fs", "rise_Å", "kinetic_energy_eV", "the_cell's_potential_energy_eV", "pull_back_eV_per_Å", "moment_μB"], "rows": [[7.12, 0.54, 4.96, 1.01, 2.92, 0.0], [15.32, 1.07, 3.41, 2.54, 2.74, 0.0], [23.57, 1.51, 2.34, 3.57, 2.04, 0.0], [35.72, 2.04, 1.56, 4.38, 0.99, 0.32], [50.2, 2.57, 1.17, 4.72, 0.46, 0.45], [63.61, 3.02, 1.03, 4.84, 0.3, 0.52]], "hardest_pull_eV_per_Å": 3.09, "at_a_rise_of_Å": 0.63, "as_F_comes_clear": {"angle_from_the_normal_deg": 0, "kinetic_energy_of_its_sideways_motion_eV": 0.0, "kinetic_energy_of_the_slab_eV": 0.09, "largest_move_of_an_atom_of_the_slab_Å": 0.08}}, "least_energy_of_a_particle_that_could_give_the_kick": {"about": "By the kinematics of one elastic head-on collision, from the r²SCAN threshold. They hold only for one direct hit from behind the atom, as by an electron that has crossed a thin foil, and aren't thresholds for a plasma's ions.", "an_ion_eV": {"He": 9.91, "Ne": 5.7, "Ar": 6.52, "Kr": 9.46, "Xe": 12.9}, "an_electron_keV": 47.2}, "tests_of_the_method": {"The frozen removal energy in r²SCAN on a shifted 4×4 mesh": {"eV": 5.47, "difference_eV": 0.01, "difference_%": 0.2}}, "structure": {"about": "In Å, with atoms counted from 0.", "cell": [[8.893, 0.0, 0.0], [0.0, 8.893, 0.0], [0.0, 0.0, 24.8]], "symbols": ["Mo", "Mo", "Mo", "Mo", "Mo", "Mo", "Mo", "Mo", "Mo", "Mo", "Mo", "Mo", "Mo", "Mo", "Mo", "Mo", "Mo", "Mo", "Mo", "Mo", "Mo", "Mo", "Mo", "Mo", "Mo", "Mo", "Mo", "Mo", "Mo", "Mo", "Mo", "Mo", "Mo", "Mo", "Mo", "Mo", "F", "F", "F", "F", "Mo", "Mo", "Mo", "Mo", "Mo", "Mo", "Mo", "Mo", "Mo", "Mo", "Mo", "Mo", "Mo", "Mo", "Mo", "Mo", "Mo", "Mo", "Mo", "Mo", "F", "F", "F", "F"], "positions": [[0.0, 2.223, 2.0], [2.223, 4.446, 2.0], [0.0, 6.67, 2.0], [2.223, 0.0, 2.0], [4.446, 2.223, 2.0], [6.67, 4.446, 2.0], [4.446, 6.67, 2.0], [6.67, 0.0, 2.0], [0.0, 0.0, 3.572], [2.223, 2.223, 3.572], [0.0, 4.446, 3.572], [2.223, 6.67, 3.572], [4.446, 0.0, 3.572], [6.67, 2.223, 3.572], [4.446, 4.446, 3.572], [6.67, 6.67, 3.572], [0.0, 6.669, 5.118], [2.223, 0.0, 5.118], [4.446, 6.669, 5.118], [6.669, 0.0, 5.118], [0.0, 4.446, 6.717], [2.223, 6.669, 6.717], [4.446, 4.446, 6.717], [6.669, 6.669, 6.717], [0.0, 2.223, 8.251], [2.223, 4.446, 8.251], [4.446, 2.223, 8.251], [6.669, 4.446, 8.251], [-0.001, 0.0, 9.838], [2.222, 2.223, 9.838], [4.446, 0.0, 9.838], [6.669, 2.224, 9.838], [-0.002, 6.671, 11.346], [2.221, 0.002, 11.346], [4.444, 6.671, 11.346], [6.667, 0.002, 11.346], [7.778, -1.111, 12.777], [1.111, 5.561, 12.777], [3.335, 7.784, 12.777], [5.555, 5.558, 12.777], [0.0, 11.116, 5.118], [2.223, 4.446, 5.118], [4.446, 11.116, 5.118], [6.669, 4.446, 5.118], [0.0, 8.893, 6.717], [2.223, 11.116, 6.717], [4.446, 8.893, 6.717], [6.669, 11.116, 6.717], [0.0, 6.669, 8.251], [2.223, 8.893, 8.251], [4.446, 6.669, 8.251], [6.669, 8.893, 8.251], [0.0, 4.447, 9.838], [2.223, 6.67, 9.838], [4.446, 4.446, 9.838], [6.669, 6.669, 9.838], [-0.002, 11.118, 11.346], [2.221, 4.448, 11.346], [4.444, 11.118, 11.346], [6.667, 4.448, 11.346], [7.781, 3.338, 12.777], [1.109, 10.005, 12.777], [3.332, 12.228, 12.777], [5.558, 10.007, 12.777]], "held_atoms": [0, 1, 2, 3, 4, 5, 6, 7, 8, 9, 10, 11, 12, 13, 14, 15], "kicked_atoms": [36], "direction_of_the_kick": [0, 0, 1], "moves_of_over_0.2_Å_by_the_end_of_the_trial_at_5.968_eV": {"F 36": [0.01, 0.0, 3.02]}}, "notes_on_the_results": {"doubts": ["At 5.657 eV much binding remained where the trajectory stopped, 0.86 eV (15% of the kick). That usually means that the fragment still shares charge with the slab, which r²SCAN exaggerates. Any further loss to the slab is neglected."]}, "run_times": ["r²SCAN relaxation in VASP (64 atoms): 1,385 s on 32 vCPUs (Intel Xeon).", "single point in VASP (r²SCAN), 7 runs (63 to 64 atoms): 303 to 1,254 s each on 32 vCPUs (AMD EPYC, Intel Xeon).", "single points of a free atom or molecule in VASP, in several spin states (r²SCAN) (1 atoms): 45 s on 16 vCPUs (AMD EPYC).", "a leg of a r²SCAN trajectory in VASP, 7 runs (64 atoms): 2,303 to 14,123 s each on 32 vCPUs (AMD EPYC, Intel Xeon).", "single points in VASP (r²SCAN, r²SCAN+rVV10, PBEsol, RPBE), 2 runs (63 to 64 atoms): 406 to 420 s each on 32 vCPUs (AMD EPYC).", "single points of a free atom or molecule in VASP, in several spin states (r²SCAN, r²SCAN+rVV10, PBEsol, RPBE) (1 atoms): 59 s on 16 vCPUs (AMD EPYC).", "r²SCAN single point in VASP, with Bader's charges by critic2 (64 atoms): 553 s on 32 vCPUs (AMD EPYC)."]}